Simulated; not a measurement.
{"formula": "GaIrS3", "space_group": "P2_1/m", "property": "band gap under pressure", "method": {"name": "r²SCAN+rVV10, from cells of slightly less and more volume with the shape and atoms relaxed, at 0 K", "program": "dft", "known_error": "In our tests of r²SCAN on nine mostly stiff crystals without moments, the gap's dE/d ln V was on average 1.0 eV from the measured one and its dE/dP 7 meV per GPa, though a soft crystal's error per GPa can be many times that."}, "notes": ["Its molecules, chains or layers are only weakly bound to one another, so the modulus, and any slope per GPa, is rough.", "The slopes leave out spin–orbit coupling, which can change them.", "The remaining notes are on the crystal's structure and ground state.", "The gap in r²SCAN+rVV10 is typically 20 to 30% too narrow, by our tests."], "caution": "Some of these results are doubtful; see the notes after them.", "values": {"gap_slope_with_pressure_meV_per_GPa": -23.7, "gap_slope_with_log_volume_eV": 0.81, "least_direct_gap_slope_with_log_volume_eV": -0.07, "hydrostatic_bulk_modulus_GPa": 34.3}, "structure": {"cell": {"a": 6.079, "b": 3.608, "c": 9.215, "beta": 97.86}, "sites": [["Ga", "2e", 0.0214, 0.25, 0.2552], ["Ir", "2e", 0.4586, 0.25, 0.8302], ["S", "2e", 0.146, 0.25, 0.6498], ["S", "2e", 0.3902, 0.25, 0.2928], ["S", "2e", 0.7091, 0.25, 0.0559]], "relaxed_in": "r²SCAN+rVV10", "starting_structure": "a calculated one from the Alexandria database"}, "ground_state": {"method": "r²SCAN+rVV10", "program": "dft", "energy_above_hull_meV_per_atom": 90, "band_gap_eV": 1.16, "band_gap_with_spin_orbit_eV": 1.15, "magnetic_order": "none"}, "notes_on_the_results": {"notes": ["With 2% less and more volume (steps of 0.02 in ln V), and the shape and atoms relaxed, the pressure changes by +0.76 and −0.61 GPa, which is a bulk modulus of 34.3 GPa. Each 1% of volume changes a by 0.09%, b by 0.08% and c by 0.86%, and the angles too.", "The r²SCAN+rVV10 gap changes by −20 meV when squeezed and by +12 meV when stretched, so dE/d ln V is 0.81 eV and dE/dP is −23.7 meV per GPa. The two sides differ, so that slope is rough.", "The least direct gap changes by 0 meV when squeezed and by −3 meV when stretched, so its dE/d ln V is −0.07 eV and its dE/dP is 2.0 meV per GPa. The two sides differ, so that slope is rough.", "A slope of under 1 eV in the volume is within the method's error, so even its sign is unsure."]}, "run_times": {"this_property": ["r²SCAN+rVV10 relaxation in a fixed cell, 9 runs (10 atoms, 192 k-points): from 7 s (1 step) to 18 s (6 steps) on 16 vCPUs (AMD EPYC), summing to 2.1 min.", "r²SCAN+rVV10 single point with band energies, 3 runs (10 atoms, 48 k-points, bands at 57 k-points): 16 s each on 4 vCPUs (AMD EPYC), summing to 48 s.", "Together these used 37 vCPU-minutes."]}}